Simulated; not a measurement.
{"formula": "MgScCrS4", "space_group": "Imma", "property": "band gap and magnetic moments under pressure", "method": {"name": "r²SCAN, from cells of slightly less and more volume with the shape and atoms relaxed, at 0 K", "program": "dft", "known_error": "In our tests of r²SCAN on nine mostly stiff crystals without moments, the gap's dE/d ln V was on average 1.0 eV from the measured one and its dE/dP 7 meV per GPa, though a soft crystal's error per GPa can be many times that, and those tests say nothing of a magnet's slopes."}, "notes": ["The remaining notes are on the crystal's structure and ground state.", "r²SCAN can choose the wrong magnetic order, or give one to a crystal that really has none."], "caution": "Some of these results are doubtful; see the notes after them.", "values": {"gap_slope_with_pressure_meV_per_GPa": 1.1, "gap_slope_with_log_volume_eV": -0.09, "least_direct_gap_slope_with_log_volume_eV": null, "log_moment_slope_with_log_volume": 0.33, "hydrostatic_bulk_modulus_GPa": 79.7}, "structure": {"cell": {"a": 7.35, "b": 7.394, "c": 10.421}, "sites": [["Mg", "4e", 0, 0.25, 0.6237], ["Sc", "4a", 0, 0, 0], ["Cr", "4c", 0.25, 0.25, 0.25], ["S", "8h", 0, 0.0287, 0.247], ["S", "8i", 0.2386, 0.25, 0.0162]], "relaxed_in": "r²SCAN", "starting_structure": "a calculated one from the Materials Project"}, "ground_state": {"method": "r²SCAN", "program": "dft", "energy_above_hull_meV_per_atom": 27, "band_gap_eV": 1.74, "magnetic_order": "antiferromagnetic"}, "notes_on_the_results": {"notes": ["With 2% less and more volume (steps of 0.02 in ln V), and the shape and atoms relaxed, in the same magnetic order, the pressure changes by +1.66 and −1.53 GPa, which is a bulk modulus of 79.7 GPa. Each 1% of volume changes a by 0.34%, b by 0.31% and c by 0.35%.", "The r²SCAN gap changes by +1 meV when squeezed and by −3 meV when stretched, so dE/d ln V is −0.09 eV and dE/dP is 1.1 meV per GPa. The two sides differ, so that slope is rough.", "The least direct gap changes by +1 meV when squeezed and by −12 meV when stretched. Those make no single slope. The squeezed side alone gives a dE/d ln V of −0.04 eV and the stretched side −0.61, and neither counts as a result.", "The integral of the spin density's size, which is 0.50 μB per atom, changes by −0.65% when squeezed and by +0.67% when stretched, so d ln m/d ln V is 0.33.", "A slope of under 1 eV in the volume is within the method's error, so even its sign is unsure.", "The remaining notes are on the crystal's structure and ground state.", "Without a U, the gap in r²SCAN of a compound with moments on an open d shell can be several times too narrow."]}, "run_times": {"this_property": ["r²SCAN relaxation in a fixed cell, 8 runs (28 atoms, 72 k-points, spin-polarised): from 22 s (1 step) to 87 s (4 steps) on 16 vCPUs (AMD EPYC), summing to 6.1 min.", "r²SCAN single point with band energies, 3 runs (28 atoms, 72 k-points, bands at 36 k-points, spin-polarised): 32 to 38 s each on 16 vCPUs (AMD EPYC), summing to 1.7 min.", "Together these used 2.1 vCPU-hours."]}}